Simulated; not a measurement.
{"formula": "NaHg2F5", "space_group": "Cmcm", "property": "spin–orbit splittings at the band edges", "method": {"name": "r²SCAN with spin–orbit coupling", "program": "dft", "known_error": "In our tests on 11 semiconductors with no atom heavier than tellurium, r²SCAN's split-off energies were typically 5% under the measured ones (in Carrier and Wei, arXiv:cond-mat/0403409), while its gaps are usually too narrow, and its spin splittings have had only one test against measurement (Sakano et al., arXiv:1205.3005)."}, "notes": ["The bands, and so the gap, were made self-consistent with spin–orbit coupling, with no atom moved.", "The crystal has an inversion, which with time reversal keeps every level twofold, so no band's spins are split.", "Coordinates of k are in the reciprocal axes of the conventional cell.", "The remaining notes are on the crystal's structure and ground state.", "The gap of a halide in r²SCAN is typically 25 to 35% too narrow, by our tests.", "With spin–orbit coupling a gap in r²SCAN is usually too narrow, so it needn't be nearer the real one than the gap without."], "structure": {"cell": {"a": 4.365, "b": 11.677, "c": 11.179}, "sites": [["Na", "4c", 0, 0.1891, 0.25], ["Hg", "8f", 0, 0.1367, 0.5685], ["F", "4c", 0, 0.7729, 0.25], ["F", "8f", 0, 0.051, 0.113], ["F", "8f", 0, 0.2954, 0.0736]], "relaxed_in": "r²SCAN", "starting_structure": "a calculated one from the Alexandria database"}, "values": {"r²SCAN_gap_without_the_coupling_eV": 1.92, "r²SCAN_gap_with_the_coupling_eV": 1.81, "valence_top_at": "near k = (0.42, 0.92, 0)", "conduction_bottom_at": "Γ", "valence_spin_splitting_meV": 0, "valence_spin_splitting_coefficient_α_eV_Å": 0, "conduction_spin_splitting_meV": 0, "conduction_spin_splitting_coefficient_α_eV_Å": 0}, "ground_state": {"method": "r²SCAN", "program": "dft", "energy_above_hull_meV_per_atom": 48, "magnetic_order": "none"}, "notes_on_the_results": {"notes": ["Without the coupling, neither edge is a threefold level that lies clear of the other bands, so no split-off energy is given."]}, "run_times": {"this_property": ["r²SCAN+SOC single point with band energies (16 atoms, 40 k-points, with a search for the band edges over many further k-points): 18 s on 16 vCPUs (Intel Xeon)."]}}